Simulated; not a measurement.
{"formula": "Bi2InS4", "space_group": "Pbam", "property": "surface energy and work function", "of": {"face": "(0 1 0)", "termination": "S, with Bi at 0.58 Å beneath it as cut"}, "method": {"name": "r²SCAN on a slab", "program": "dft", "known_error": "In our r²SCAN tests, work functions were 0.2 eV too low on average and up to 0.7 (37 faces of 16 crystals), and five elements' mean surface energies within 21% of measurement; compounds' are untested."}, "notes": ["The surface stress is rough: in our test on one face of a metal, it went from 0.8 to 1.9 N/m with the mesh and the thickness.", "Layers, chains or molecules can stay where the learned potential left them, with forces under the limit, so the outer atoms' moves are unsure.", "The cut breaks only long contacts, 14.5 Bi–S (3.13 Å) per nm², for the two new faces together.", "The slab is bare and stoichiometric. A learned potential (PET-OMat) chose its cut and starting positions, from which r²SCAN relaxed it. A reconstruction may have been missed, and no other thickness was tried.", "The values leave out spin–orbit coupling."], "structure": {"cell": {"a": 7.281, "b": 12.569, "c": 3.785}, "sites": [["Bi", "4g", 0.1099, 0.3457, 0], ["In", "2b", 0, 0, 0.5], ["S", "4g", 0.2429, 0.0411, 0], ["S", "4h", 0.1224, 0.7994, 0.5]], "relaxed_in": "r²SCAN", "starting_structure": "a calculated one from the Alexandria database", "slab": {"atoms": 14, "thickness_A": 12.6, "surface_cell": {"a": 3.79, "b": 7.28, "gamma": 90.0}}}, "values": {"surface_energy_J_per_m2": 0.24, "work_function_eV": 3.71, "tensile_surface_stress_averaged_over_directions_N_per_m": 0.1, "outer_atoms_move_out_from_slab_middle_A": {"S": 0.04}}, "ground_state": {"method": "r²SCAN", "program": "dft", "energy_above_hull_meV_per_atom": 122, "magnetic_order": "none"}, "notes_on_the_results": {"notes": ["The remaining notes are on the crystal's structure and ground state.", "Spin–orbit coupling takes the ground state's density of states at the Fermi level from 0.42 to 0.51 per eV per atom."]}, "run_times": {"this_property": ["The learned potential PET-OMat, first guess at the structure, which DFT may not use (14 atoms): 6 s on 4 vCPUs (AMD EPYC).", "The learned potential PET-OMat, screening and relaxations of candidate slabs, 5 runs: from 73 s (at most 112 atoms, 1 face) to 4.9 min (at most 112 atoms, 13 faces) on 16 vCPUs, summing to 11 min.", "r²SCAN relaxation in a fixed cell, 4 runs (cell with vacuum): from 30 s (14 atoms, 50 k-points, 8 steps) to 1.9 min (28 atoms, 30 k-points, 7 steps) on 16 vCPUs, summing to 4.0 min.", "r²SCAN single point, 7 runs: from 27 s (14 atoms, 120 k-points, cell with vacuum) to 72 s (28 atoms, 75 k-points, cell with vacuum) on 16 vCPUs (Intel Xeon), summing to 5.1 min.", "Together these used 5.3 vCPU-hours.", "These runs were for 4 cuts of its faces together."]}}